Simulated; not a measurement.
{"series": "Capture at the (+2/+1) level of Zn_Ga in crystalline InGaZnO₄, with Ga and Zn ordered in rows, alone and with a neighbouring defect", "what_changes": "the neighbour", "about": "These values are gathered from the members' own records, and the series may have further members that aren't given here. A pair of members is compared in the methods that have both. The methods disagree on it if two put it in opposite orders, each by more than any stated margin, and it's otherwise too close to tell if one is within that margin. Signs are counted likewise. A percentage is null where the mean size is within the margin. Agreement between methods doesn't show that they're right.", "quantities": [{"quantity": "the level above the valence band, in eV", "methods_and_checks": ["DFT, in supercells of 120 to 224 sites, with the screened hybrid HSE06, r²SCAN with 1/ε∞ of exact exchange (DD-r²SCAN), the middle-range hybrid HISS and plain r²SCAN. Each has its own band edges and its own curves, along the line between the two charges' minima. A small v is a vacancy. HSE06's levels passed their lab check, missing 55 measured ones, mostly in Si, Ge and GaN, by 0.13 eV on average (10% of the gap), while HISS's and r²SCAN's failed it. HSE06's differences within a host missed by 0.14 eV, nearly their own mean size, its only three in oxides were about 0.4 eV too shallow, and no gate oxide or silicon nitride was checked."], "members": [{"member": "Zn_Ga–v_Ga", "note": "Its own record has further notes. It's outside the gap in r²SCAN. The search for starts, in HSE06 or r²SCAN, met a state well under its own lowest Zn_Ga–v_Ga(+2), at this charge or another, in which the host had rearranged further or another defect had formed. That state wasn't taken as a start. The search for starts, in HSE06 or r²SCAN, met a state well under its own lowest Zn_Ga–v_Ga(+1), at this charge or another, in which the host had rearranged further or another defect had formed. That state wasn't taken as a start.", "HSE06": 0.16}, {"member": "W_In–Zn_Ga", "note": "It lies on site 2 of In's 2 kinds (6 O at a mean 2.19 Å in the crystal).", "HSE06": 2.38, "DD-r²SCAN": 2.81, "HISS": 2.72, "r²SCAN": 1.59}]}, {"quantity": "the mean of the two charges' relaxation energies, in eV", "methods_and_checks": ["DFT, in supercells of 120 to 224 sites, with the screened hybrid HSE06, r²SCAN with 1/ε∞ of exact exchange (DD-r²SCAN), the middle-range hybrid HISS and plain r²SCAN. Each has its own band edges and its own curves, along the line between the two charges' minima. A small v is a vacancy. These missed their lab check: 20 in HSE06, mostly in GaN, were too large by 0.17 eV on average (53% of their mean), as an offset and not a factor, though changes within a host were good to 28%."], "members": [{"member": "Zn_Ga–v_Ga", "note": "Its own record has further notes. HSE06's rests on an extended curve."}, {"member": "W_In–Zn_Ga", "note": "It lies on site 2 of In's 2 kinds (6 O at a mean 2.19 Å in the crystal). HSE06's and r²SCAN's rest on an extended curve.", "HSE06": 1.13, "DD-r²SCAN": 1.21, "HISS": 1.27, "r²SCAN": 0.93}]}, {"quantity": "the classical barrier to capturing an electron, in eV, where the level is in the gap and the curves give one under 2.5", "methods_and_checks": ["DFT, in supercells of 120 to 224 sites, with the screened hybrid HSE06, r²SCAN with 1/ε∞ of exact exchange (DD-r²SCAN), the middle-range hybrid HISS and plain r²SCAN. Each has its own band edges and its own curves, along the line between the two charges' minima. A small v is a vacancy. These missed their lab check: half of 16 in HSE06 were 0.12 to 2.3 eV where the measured activation energy is under 0.09, so a high one doesn't show that the real capture is slow."], "members": [{"member": "Zn_Ga–v_Ga", "note": "Its own record has further notes. HSE06's rests on an extended curve."}, {"member": "W_In–Zn_Ga", "note": "It lies on site 2 of In's 2 kinds (6 O at a mean 2.19 Å in the crystal). r²SCAN's rests on an extended curve.", "HSE06": 0.09, "DD-r²SCAN": 0.0, "HISS": 0.0}]}, {"quantity": "the classical barrier to capturing a hole, in eV, where the level is in the gap and the curves give one under 2.5", "methods_and_checks": ["DFT, in supercells of 120 to 224 sites, with the screened hybrid HSE06, r²SCAN with 1/ε∞ of exact exchange (DD-r²SCAN), the middle-range hybrid HISS and plain r²SCAN. Each has its own band edges and its own curves, along the line between the two charges' minima. A small v is a vacancy. These missed their lab check: half of 16 in HSE06 were 0.12 to 2.3 eV where the measured activation energy is under 0.09, so a high one doesn't show that the real capture is slow."], "members": [{"member": "Zn_Ga–v_Ga", "note": "Its own record has further notes."}, {"member": "W_In–Zn_Ga", "note": "It lies on site 2 of In's 2 kinds (6 O at a mean 2.19 Å in the crystal)."}]}]}